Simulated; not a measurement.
{"material": "GaN with In on 16.7% of the cation sites, as a (0001) film at 0% biaxial strain", "series": ["GaN with 8 X on cation sites, in a cell of 48 formula units, as a film at 0% strain: the element X changes", "GaN with n In on cation sites, in a cell of 48 formula units, as a film at 0% strain: the number n changes", "GaN with 8 In on cation sites, in a cell of 48 formula units, as a film: the strain changes"], "method": "Plane-wave PAW DFT in our DFT code, with static nuclei, in a neutral periodic cell of 48 formula units, Ga40In8N48. Structures were searched with the learned potential PET-MAD, which also proposed the steps, and relaxed on r²SCAN+rVV10's forces at the k-point (¼, ¼, ¼). Values in r²SCAN, PBEsol and LDA are each relaxed again in that functional, on its own lattice, and HSE06's are single points on the r²SCAN+rVV10 structures. Energies, gaps and charges are taken on four k-points that include Γ, after a search for lower electronic states, which also tries spin in the main method, and in the others if the gap is narrow. A gap is between the last filled and the first empty level there, a defect's included. The smooth cutoff is centred at 570 eV, or 510 eV in HSE06. The film is a bulk cell with no surfaces, whose plane is held at this strain from the same composition's stress-free wurtzite phase (positive is tensile). Its height is free. The cations are in one fixed quasi-random arrangement. Coordinations are Hoppe's effective ones, with their weighted bond lengths. The layered structure is the wurtzite's own cell, relaxed with each column's mean buckling held at zero, so it needn't be a minimum. Two cells' levels are lined up by the mean electrostatic potential at their N atoms. There is no vibrational, surface or interface energy.", "known_errors": ["The checks against measurements give mean differences, for r²SCAN+rVV10 unless another method is named. Our marks were set beforehand. A value's is in brackets, and changes between compositions or stresses have to be within 50% of their size, with 80% going the right way.", "The lattice constant a, against AlScN and GaScN films: 0.8% off on 13 values (mark 1%); the changes are 31% off; 9 of 9 go the right way. This met our marks.", "The ratio c/a, against AlScN, AlBN, GaScN and ZnMgO films: 0.9% off on 20 values (mark 1.5%); the changes are 33% off; 12 of 12 go the right way. This met our marks.", "The HSE06 gap, against AlScN, AlBN, AlYN and ZnMgO films: 12% off on 13 values (mark 10%); the changes are 39% off; 7 of 8 go the right way. This missed our marks.", "The dopant's share past which rock salt is lower than wurtzite, against where it first appears in films: 33% off on 4 values (mark 25%). This missed our marks. It's 49% against 35 to 40% in AlScN, 37% against 58% in ZnMgO, and 19% against 30% in AlCrN.", "Other dopants weren't checked, nor the effects of vacancies or strain.", "VASP's r²SCAN+rVV10 differs by 1% on 7 energies (of 339 meV per formula unit on average).", "In undoped crystals, on 33 energies (of 350 meV per formula unit on average), the differences from the RPA are 3% for r²SCAN+rVV10, 5% for r²SCAN, 9% for PBEsol, 6% for LDA and 4% for HSE06.", "A doped cell's stress-free phases are searched twice, the second time harder. So a lower form may remain.", "Another quasi-random arrangement of the dopants changed 36 energies between phases by 5% on average, and 27 meV per formula unit at most."], "energy_over_the_wurtzite_phase_meV_per_formula_unit": {"layered hexagonal (held flat)": {"r²SCAN+rVV10": 552.3, "r²SCAN": 542.1, "PBEsol": 527.0, "LDA": 554.5, "HSE06": 551.4, "methods_agree_on_the_sign": "yes"}}, "lowest_of_these": {"r²SCAN+rVV10": "wurtzite", "r²SCAN": "wurtzite", "PBEsol": "wurtzite", "LDA": "wurtzite", "HSE06": "wurtzite"}, "changes": {"from": "GaN with In on 16.7% of the cation sites, stress-free", "the layered hexagonal (held flat) phase's energy over the wurtzite phase's, in meV per formula unit": {"r²SCAN+rVV10": 94.6, "r²SCAN": 79.2, "PBEsol": 87.7, "LDA": 97.1, "HSE06": 89.7, "methods_agree_on_the_sign": "yes"}, "the wurtzite phase's gap, in eV": {"r²SCAN+rVV10": 0.0, "r²SCAN": 0.0, "PBEsol": 0.0, "LDA": 0.0, "HSE06": 0.0, "methods_agree_on_the_sign": "too close to tell"}, "the wurtzite phase's last filled and first empty levels, in eV": {"HSE06": [0.0, 0.0]}}, "phases": {"wurtzite": {"search": "PET-MAD relaxed 17 starts, of which 17 kept this phase, and r²SCAN+rVV10 refined 1.", "r²SCAN+rVV10": {"a_A": 3.236, "c_A": 5.26, "c_over_a": 1.625, "mean_u": 0.3773, "least_and_most_buckling_of_a_column_A": [0.48, 0.71], "volume_per_cation_site_A3": 23.86, "by_element": {"Ga": {"coordination": 4.0, "bond_A": 1.953, "bader_charge_e": 1.66}, "In": {"coordination": 4.0, "bond_A": 2.12, "bader_charge_e": 1.57}, "N": {"coordination": 3.9, "bond_A": 1.97, "bader_charge_e": -1.65}}, "mean_stress_in_the_plane_GPa": 0.0}, "r²SCAN": {"a_A": 3.244, "c_A": 5.272}, "PBEsol": {"a_A": 3.241, "c_A": 5.271}, "LDA": {"a_A": 3.211, "c_A": 5.226}, "gap_eV": {"r²SCAN+rVV10": 1.78, "r²SCAN": 1.77, "PBEsol": 1.34, "LDA": 1.54, "HSE06": 2.63}}, "layered hexagonal (held flat)": {"r²SCAN+rVV10": {"a_A": 3.236, "c_A": 5.177, "c_over_a": 1.6, "mean_u": 0.5, "least_and_most_buckling_of_a_column_A": [0.0, 0.0], "volume_per_cation_site_A3": 23.48, "by_element": {"Ga": {"coordination": 3.1, "bond_A": 1.851, "bader_charge_e": 1.68}, "In": {"coordination": 3.6, "bond_A": 2.069, "bader_charge_e": 1.65}, "N": {"coordination": 3.0, "bond_A": 1.868, "bader_charge_e": -1.68}}, "mean_stress_in_the_plane_GPa": -16.9}, "r²SCAN": {"a_A": 3.244, "c_A": 5.253}, "PBEsol": {"a_A": 3.241, "c_A": 5.205}, "LDA": {"a_A": 3.211, "c_A": 5.145}, "gap_eV": {"r²SCAN+rVV10": 1.98, "r²SCAN": 1.93, "PBEsol": 1.51, "LDA": 1.78, "HSE06": 2.81}, "last_filled_and_first_empty_levels'_shifts_from_the_wurtzite_phase_eV": {"HSE06": [0.0, 0.18]}}}, "r²SCAN+rVV10_structure_of_the_wurtzite_phase": {"cell_A": [[9.709, 0.0, 0.0], [0.0, 11.211, 0.0], [0.0, 0.0, 10.521]], "fractional_positions": {"Ga": "0.0014 0.0005 0.9994; 0.1647 0.2482 0.9992; 0.9996 0.1636 0.2488; 0.1628 0.4116 0.2472; 0.9962 0.0006 0.4994; 0.1614 0.2499 0.4991; 0.9987 0.1664 0.7493; 0.1608 0.4118 0.7531; 0.0029 0.5016 0.9970; 0.1621 0.7524 0.0009; 0.0018 0.6702 0.2496; 0.1621 0.9204 0.2465; 0.9978 0.5003 0.5037; 0.1587 0.7543 0.5003; 0.9979 0.6670 0.7497; 0.1607 0.9202 0.7532; 0.3302 0.9999 0.0001; 0.4995 0.2498 0.0031; 0.3308 0.1691 0.2465; 0.5019 0.4082 0.2477; 0.5036 0.2469 0.4960; 0.3309 0.1642 0.7522; 0.3301 0.4953 0.0057; 0.4995 0.7509 0.9978; 0.5005 0.9224 0.2509; 0.5060 0.7537 0.5052; 0.5014 0.9196 0.7504; 0.8344 0.2510 0.9961; 0.6687 0.1638 0.2529; 0.6719 0.9990 0.5002; 0.8343 0.2488 0.5033; 0.6687 0.1650 0.7463; 0.8371 0.4174 0.7511; 0.6663 0.5003 0.9977; 0.8389 0.7492 0.9970; 0.8378 0.9179 0.2524; 0.6717 0.4997 0.5052; 0.8357 0.7497 0.5034; 0.6727 0.6704 0.7511; 0.8374 0.9161 0.7469", "In": "0.3314 0.0014 0.4986; 0.5026 0.4100 0.7522; 0.3310 0.6690 0.2470; 0.3314 0.4968 0.4939; 0.3297 0.6709 0.7529; 0.6685 0.0004 0.9992; 0.8369 0.4141 0.2499; 0.6687 0.6702 0.2507", "N": "0.9989 0.0019 0.1858; 0.1627 0.2475 0.1855; 0.9974 0.1651 0.4371; 0.1489 0.4104 0.4319; 0.9989 0.0033 0.6862; 0.1650 0.2473 0.6876; 0.9994 0.1659 0.9360; 0.1653 0.4135 0.9396; 0.0125 0.5084 0.1819; 0.1544 0.7597 0.1841; 0.9983 0.6644 0.4376; 0.1517 0.9142 0.4313; 0.0013 0.5006 0.6905; 0.1510 0.7598 0.6853; 0.0021 0.6654 0.9351; 0.1653 0.9176 0.9395; 0.3316 0.0025 0.1897; 0.5022 0.2430 0.1890; 0.3312 0.1811 0.4315; 0.5166 0.4108 0.4349; 0.3303 0.9981 0.7006; 0.4989 0.2328 0.6808; 0.3330 0.1672 0.9400; 0.4978 0.4162 0.9527; 0.3328 0.4849 0.1925; 0.5008 0.7663 0.1793; 0.3332 0.6825 0.4508; 0.5130 0.9137 0.4359; 0.3199 0.4923 0.6936; 0.5128 0.7569 0.6894; 0.3302 0.6641 0.9573; 0.4878 0.9126 0.9339; 0.6699 0.9994 0.2009; 0.8336 0.2364 0.1817; 0.6706 0.1648 0.4397; 0.8343 0.4152 0.4520; 0.6703 0.9991 0.6893; 0.8339 0.2510 0.6898; 0.6657 0.1796 0.9311; 0.8354 0.4184 0.9393; 0.6559 0.4946 0.1802; 0.8463 0.7574 0.1824; 0.6687 0.6655 0.4524; 0.8347 0.9141 0.4397; 0.6785 0.5062 0.6901; 0.8361 0.7512 0.6888; 0.6681 0.6679 0.9391; 0.8467 0.9110 0.9315"}}, "run_times": ["one phase's search with PET-MAD, and its r²SCAN+rVV10 relaxations in our DFT code, 2 runs (96 atoms): 154 to 179 s each on 4 vCPUs (AMD EPYC).", "one phase's r²SCAN+rVV10 relaxations in our DFT code as a clamped film, with starts and steps from PET-MAD (96 atoms): 161 s on 8 vCPUs (Intel Xeon).", "one route's r²SCAN+rVV10 relaxations and elastic bands in our DFT code, with starts and steps from PET-MAD (96 atoms): 1,104 s on 8 vCPUs (AMD EPYC 9755).", "r²SCAN+rVV10 single points in our DFT code, with a search for lower electronic states and Bader charges (96 atoms): 484 s on 8 vCPUs (AMD EPYC 9755).", "the phases, bands and saddle relaxed again in r²SCAN, in our DFT code, with steps from PET-MAD (96 atoms): 509 s on 8 vCPUs (AMD EPYC 9755).", "r²SCAN single points in our DFT code, with a search for lower electronic states (96 atoms): 105 s on 8 vCPUs (AMD EPYC 9755).", "the phases, bands and saddle relaxed again in PBEsol, in our DFT code, with steps from PET-MAD (96 atoms): 518 s on 8 vCPUs (AMD EPYC 9755).", "PBEsol single points in our DFT code, with a search for lower electronic states (96 atoms): 79 s on 8 vCPUs (AMD EPYC 9755).", "the phases, bands and saddle relaxed again in LDA, in our DFT code, with steps from PET-MAD (96 atoms): 563 s on 8 vCPUs (AMD EPYC 9755).", "LDA single points in our DFT code, with a search for lower electronic states (96 atoms): 73 s on 8 vCPUs (AMD EPYC 9755).", "HSE06 single points in our DFT code, with a search for lower electronic states (96 atoms): 30 s on one H100."]}